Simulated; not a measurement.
{"material": "amorphous B₁O₀.₉₁N₀.₃₉ on Si", "family": "amorphous insulators on silicon, germanium and other cubic channels", "design": {"channel": "Si", "host": "B", "guest": null, "share": 0.2, "nitrogen": 0.3}, "what": "one periodic stack of amorphous B₁O₀.₉₁N₀.₃₉ and Si(001), with two interfaces", "formula": "B69N31O73Si88", "method": "A stack is periodic, with two abrupt interfaces on Si(001), and has no native oxide, interlayer, hydrogen or fixed charge. The insulator has just enough extra anions to take the electrons of the faces' cut bonds. The insulator was melted and quenched between the faces by the learned potential PET-MAD, with every mass set to 25 u, under restraints that keep the channel whole, its back bonds free of anions, the anions apart and the film unpolarised. Then r²SCAN relaxed it for up to about eight steps at one k-point, with the channel's inner planes held, and lined up the two sides by the potentials at their atoms. The insulator's edges are medians over 6 cells of the glass alone, which PET-MAD quenched and r²SCAN relaxed. They are from PBE0 with 1/ε∞ of exact exchange, in one snapshot of PET-MAD's zero-point and 300 K vibrations. The channel's edges are HSE06's at r²SCAN's lattice, with the valence edge raised as spin–orbit coupling raises r²SCAN's. The code is our DFT code, but for the channel's lattice and spin–orbit shift and the glass's ε∞, which are VASP's.", "check_against_measurements": {"summary": "This method failed its check, against internal photoemission from one group on 12 channels and photoemission from seven groups on silicon. Between channels, a change in the insulator's conduction edge over the channel's valence edge was 0.68 eV off (root mean square), where 0.5 was allowed and predicting no change gives 0.70. A change of insulator was 0.69 eV off for electrons, against 0.64, and 0.87 for holes, against 0.92. Without silica, both were about twice as far off as predicting no change. Against internal photoemission, the conduction edges of insulators other than silica lay 0.5 eV too low on silicon, on average, and 0.5 eV too high on germanium. Barriers for holes were 0.7 eV too high on average, and Al₂O₃'s and HfO₂'s on silicon 0.9 to 2.3 eV too high. Nine of the alloy channels weren't compared, SiGe among them. The channel's gap, which the barrier for electrons subtracts, is unchecked, as are the density, the permittivity and the bonds.", "properties": {}}, "caveats": ["The potential feels no long-range field, and it sets where the ions near the interface end up, and so the interface's dipole. Melting eight pairs again in r²SCAN moved their mean barriers by up to 0.7 eV, and the standard errors leave that out.", "A stack has a gap if r²SCAN gives it over 0.3 eV at its one k-point. The others are averaged in, and the mean is unsound if they are the majority.", "By our own rule, a cell is partly crystallised if its cations' strongest Bragg peak is over half a perfect crystal's. Glassy ones have 0.15 to 0.4 of it, and some lie between.", "The hybrid's gaps of these glasses can miss those of real films by about 2 eV either way. Silica's is 9.9 eV against a measured 8.9 (Afanas'ev and Stesmans, 2000)."], "this_stack": {"electron_barrier_ev": 5.226, "hole_barrier_ev": 1.772, "r2scan_gap_at_one_k_point_ev": 0.087}, "mean_of_all_stacks": {"electron_barrier_ev": 3.81, "hole_barrier_ev": 3.181, "percent_with_a_gap": 50.0}, "partly_crystallised": false, "strongest_bragg_peak_of_the_cations": 0.166, "mean_atom_of_the_channel_faces": {"bonds_to_insulator_anions": 1.938, "bonds_to_insulator_cations": 0.125, "bonds_along_the_face": 0.125, "share_with_under_four_bonds": 0.0}, "largest_force_left_ev_angstrom": 0.107, "quench_ps": 14.4, "structure_from_learned_potential": {"lattice_angstrom": [[10.88, 0.0, 0.0], [0.0, 10.88, 0.0], [0.0, 0.0, 32.995]], "sites_fractional": [["Si", 0.9726, 0.9832, 0.4097], ["Si", 0.2612, 0.2671, 0.4064], ["Si", 0.0233, 0.5214, 0.412], ["Si", 0.2208, 0.7436, 0.409], ["Si", 0.5389, 0.0327, 0.4031], ["Si", 0.6949, 0.1916, 0.4066], ["Si", 0.4634, 0.4741, 0.4176], ["Si", 0.7678, 0.7759, 0.4247], ["Si", 0.1233, 0.3813, 0.368], ["Si", 0.3753, 0.1243, 0.369], ["Si", 0.1149, 0.8796, 0.3679], ["Si", 0.3746, 0.629, 0.3741], ["Si", 0.6181, 0.374, 0.376], ["Si", 0.8664, 0.1247, 0.3693], ["Si", 0.6348, 0.8686, 0.3692], ["Si", 0.8723, 0.6284, 0.3725], ["Si", 0.9974, 0.2505, 0.33], ["Si", 0.249, 0.9994, 0.3292], ["Si", 0.995, 0.7462, 0.3288], ["Si", 0.2534, 0.5051, 0.3295], ["Si", 0.5006, 0.2532, 0.3296], ["Si", 0.7506, 0.9966, 0.3274], ["Si", 0.5004, 0.7482, 0.3308], ["Si", 0.7481, 0.4981, 0.3328], ["Si", 0.125, 0.125, 0.2885], ["Si", 0.375, 0.375, 0.2885], ["Si", 0.125, 0.625, 0.2885], ["Si", 0.375, 0.875, 0.2885], ["Si", 0.625, 0.125, 0.2885], ["Si", 0.875, 0.375, 0.2885], ["Si", 0.625, 0.625, 0.2885], ["Si", 0.875, 0.875, 0.2885], ["Si", 0.0, 0.0, 0.2473], ["Si", 0.25, 0.25, 0.2473], ["Si", 0.0, 0.5, 0.2473], ["Si", 0.25, 0.75, 0.2473], ["Si", 0.5, 0.0, 0.2473], ["Si", 0.75, 0.25, 0.2473], ["Si", 0.5, 0.5, 0.2473], ["Si", 0.75, 0.75, 0.2473], ["Si", 0.125, 0.375, 0.2061], ["Si", 0.375, 0.125, 0.2061], ["Si", 0.125, 0.875, 0.2061], ["Si", 0.375, 0.625, 0.2061], ["Si", 0.625, 0.375, 0.2061], ["Si", 0.875, 0.125, 0.2061], ["Si", 0.625, 0.875, 0.2061], ["Si", 0.875, 0.625, 0.2061], ["Si", 0.0, 0.25, 0.1649], ["Si", 0.25, 0.0, 0.1649], ["Si", 0.0, 0.75, 0.1649], ["Si", 0.25, 0.5, 0.1649], ["Si", 0.5, 0.25, 0.1649], ["Si", 0.75, 0.0, 0.1649], ["Si", 0.5, 0.75, 0.1649], ["Si", 0.75, 0.5, 0.1649], ["Si", 0.125, 0.125, 0.1236], ["Si", 0.375, 0.375, 0.1236], ["Si", 0.125, 0.625, 0.1236], ["Si", 0.375, 0.875, 0.1236], ["Si", 0.625, 0.125, 0.1236], ["Si", 0.875, 0.375, 0.1236], ["Si", 0.625, 0.625, 0.1236], ["Si", 0.875, 0.875, 0.1236], ["Si", 0.9958, 0.0017, 0.0836], ["Si", 0.2556, 0.2449, 0.0827], ["Si", 0.0003, 0.4986, 0.0813], ["Si", 0.253, 0.7475, 0.0821], ["Si", 0.5041, 0.9962, 0.0805], ["Si", 0.748, 0.2517, 0.082], ["Si", 0.4969, 0.503, 0.0824], ["Si", 0.7552, 0.7469, 0.0831], ["Si", 0.1264, 0.3666, 0.0428], ["Si", 0.3828, 0.1251, 0.0387], ["Si", 0.1243, 0.8768, 0.0449], ["Si", 0.375, 0.6257, 0.038], ["Si", 0.6224, 0.3795, 0.0418], ["Si", 0.8728, 0.1248, 0.0416], ["Si", 0.6359, 0.8681, 0.0409], ["Si", 0.8729, 0.6229, 0.0398], ["Si", 0.0126, 0.2339, 0.0018], ["Si", 0.2253, 0.0222, 0.0049], ["Si", 0.011, 0.7446, 0.0027], ["Si", 0.265, 0.4718, 0.0016], ["Si", 0.4779, 0.2809, 0.9999], ["Si", 0.7466, 0.0051, 0.9992], ["Si", 0.5307, 0.7283, 0.0003], ["Si", 0.7277, 0.517, 0.9987], ["B", 0.3231, 0.3241, 0.752], ["B", 0.6249, 0.9395, 0.4685], ["O", 0.6974, 0.0015, 0.4955], ["O", 0.7677, 0.2066, 0.6111], ["B", 0.1652, 0.5, 0.606], ["O", 0.6314, 0.0823, 0.9803], ["B", 0.9359, 0.91, 0.6043], ["N", 0.0002, 0.8766, 0.5684], ["N", 0.3062, 0.4535, 0.7609], ["O", 0.077, 0.6908, 0.6555], ["O", 0.0486, 0.3363, 0.7747], ["B", 0.3273, 0.3973, 0.8583], ["B", 0.2218, 0.4872, 0.5046], ["B", 0.9915, 0.0747, 0.8142], ["O", 0.9088, 0.6235, 0.616], ["O", 0.3882, 0.0516, 0.8882], ["O", 0.1838, 0.2008, 0.4423], ["N", 0.5501, 0.4851, 0.679], ["B", 0.1746, 0.6694, 0.4691], ["O", 0.7648, 0.233, 0.955], ["O", 0.9543, 0.3273, 0.9698], ["O", 0.4915, 0.8057, 0.96], ["N", 0.8678, 0.3408, 0.9013], ["N", 0.3113, 0.0359, 0.819], ["B", 0.7889, 0.0471, 0.7237], ["N", 0.4052, 0.9465, 0.6102], ["N", 0.8823, 0.9761, 0.7009], ["N", 0.2398, 0.6002, 0.6127], ["B", 0.3343, 0.7294, 0.826], ["O", 0.7819, 0.2003, 0.8521], ["N", 0.1393, 0.0643, 0.5667], ["B", 0.6969, 0.6473, 0.7447], ["O", 0.3082, 0.5995, 0.6983], ["B", 0.1226, 0.0315, 0.9504], ["N", 0.9123, 0.7248, 0.5133], ["N", 0.8621, 0.4052, 0.5955], ["B", 0.2405, 0.7105, 0.8947], ["B", 0.9563, 0.7909, 0.5415], ["B", 0.8131, 0.5687, 0.6909], ["O", 0.0032, 0.3168, 0.844], ["B", 0.6406, 0.6974, 0.8455], ["O", 0.7812, 0.4577, 0.9581], ["O", 0.1645, 0.8824, 0.5213], ["B", 0.9841, 0.3441, 0.5963], ["B", 0.4376, 0.7838, 0.9236], ["O", 0.2483, 0.7551, 0.8567], ["B", 0.1959, 0.4085, 0.9153], ["N", 0.6269, 0.3626, 0.5945], ["O", 0.7285, 0.1842, 0.455], ["B", 0.7669, 0.3018, 0.8764], ["O", 0.402, 0.2982, 0.7203], ["B", 0.1823, 0.7048, 0.6352], ["O", 0.9482, 0.325, 0.5104], ["O", 0.3766, 0.8233, 0.8031], ["O", 0.2366, 0.4322, 0.833], ["O", 0.1857, 0.6088, 0.5046], ["O", 0.806, 0.6558, 0.4523], ["B", 0.799, 0.1891, 0.812], ["O", 0.5437, 0.2591, 0.9556], ["N", 0.6262, 0.327, 0.7254], ["B", 0.8412, 0.3442, 0.9468], ["B", 0.8637, 0.5107, 0.6232], ["B", 0.6299, 0.4498, 0.7098], ["B", 0.0152, 0.3905, 0.8109], ["O", 0.7996, 0.1749, 0.5212], ["O", 0.367, 0.3728, 0.9875], ["N", 0.5525, 0.4841, 0.5342], ["O", 0.1424, 0.3968, 0.4954], ["O", 0.9835, 0.51, 0.812], ["B", 0.4986, 0.4953, 0.6452], ["B", 0.9293, 0.9211, 0.9463], ["O", 0.246, 0.0091, 0.4683], ["B", 0.738, 0.8641, 0.7628], ["O", 0.972, 0.8146, 0.9599], ["N", 0.2339, 0.7863, 0.46], ["B", 0.1211, 0.2356, 0.7773], ["O", 0.4953, 0.5162, 0.4642], ["O", 0.8565, 0.8717, 0.7767], ["B", 0.0202, 0.3922, 0.4854], ["B", 0.5552, 0.26, 0.6015], ["B", 0.7379, 0.1188, 0.4906], ["N", 0.3747, 0.6044, 0.8181], ["O", 0.2139, 0.4949, 0.9497], ["O", 0.7317, 0.375, 0.5084], ["O", 0.038, 0.0421, 0.4499], ["O", 0.8249, 0.9733, 0.9563], ["B", 0.6513, 0.195, 0.9619], ["B", 0.5751, 0.032, 0.7551], ["O", 0.3601, 0.3665, 0.4242], ["O", 0.1707, 0.6067, 0.7909], ["B", 0.2341, 0.114, 0.7947], ["N", 0.4573, 0.4148, 0.849], ["N", 0.9875, 0.2122, 0.5987], ["B", 0.2683, 0.522, 0.8014], ["O", 0.3406, 0.4598, 0.5136], ["O", 0.0236, 0.9931, 0.922], ["O", 0.626, 0.6214, 0.9848], ["O", 0.5273, 0.1299, 0.7349], ["B", 0.2173, 0.8944, 0.4845], ["N", 0.2522, 0.2259, 0.7703], ["N", 0.8825, 0.0187, 0.6212], ["O", 0.8174, 0.4807, 0.661], ["O", 0.4825, 0.8253, 0.8885], ["B", 0.5473, 0.3277, 0.864], ["N", 0.4569, 0.5102, 0.6053], ["B", 0.7232, 0.254, 0.7442], ["B", 0.3533, 0.8327, 0.6141], ["B", 0.3981, 0.9458, 0.8017], ["O", 0.1055, 0.6406, 0.9831], ["B", 0.2927, 0.0475, 0.8623], ["B", 0.9825, 0.3531, 0.8837], ["O", 0.5049, 0.9774, 0.784], ["O", 0.8751, 0.8815, 0.4261], ["O", 0.2216, 0.9572, 0.9572], ["O", 0.7374, 0.5918, 0.5165], ["O", 0.9838, 0.0051, 0.85], ["N", 0.7249, 0.5427, 0.723], ["B", 0.1052, 0.1411, 0.597], ["B", 0.0156, 0.9605, 0.7146], ["O", 0.4158, 0.7285, 0.5998], ["O", 0.5955, 0.5903, 0.8376], ["O", 0.5245, 0.9973, 0.4518], ["N", 0.1108, 0.1204, 0.9812], ["B", 0.1091, 0.9526, 0.552], ["O", 0.2397, 0.8155, 0.6322], ["B", 0.8212, 0.657, 0.4942], ["N", 0.1054, 0.0289, 0.6945], ["O", 0.132, 0.6601, 0.9095], ["B", 0.5168, 0.2519, 0.7259], ["O", 0.6004, 0.0075, 0.8761], ["O", 0.2961, 0.3602, 0.8978], ["O", 0.6599, 0.3667, 0.8764], ["B", 0.8799, 0.1479, 0.6099], ["B", 0.68, 0.484, 0.5185], ["N", 0.4806, 0.1715, 0.604], ["B", 0.8275, 0.2962, 0.5129], ["B", 0.3117, 0.5325, 0.7279], ["B", 0.0623, 0.0183, 0.8802], ["N", 0.6823, 0.8046, 0.8566], ["N", 0.6731, 0.7528, 0.7596], ["B", 0.0479, 0.604, 0.7934], ["N", 0.0923, 0.4137, 0.5976], ["O", 0.9715, 0.442, 0.451], ["O", 0.1776, 0.062, 0.8807], ["N", 0.1001, 0.1154, 0.7953], ["N", 0.6944, 0.9836, 0.7465], ["O", 0.7874, 0.173, 0.7204], ["B", 0.4588, 0.4899, 0.5039], ["O", 0.1803, 0.1542, 0.6334], ["N", 0.1315, 0.623, 0.4299], ["B", 0.9491, 0.6962, 0.6509], ["O", 0.079, 0.4022, 0.9058], ["O", 0.8844, 0.1116, 0.7965], ["O", 0.3324, 0.7124, 0.9231], ["B", 0.144, 0.6059, 0.9464], ["O", 0.7331, 0.2612, 0.7854], ["B", 0.5439, 0.4599, 0.5769], ["B", 0.4762, 0.5391, 0.8344], ["B", 0.5056, 0.0889, 0.8769], ["B", 0.7563, 0.3285, 0.6008], ["B", 0.4371, 0.0576, 0.6079], ["B", 0.1468, 0.0923, 0.6651], ["B", 0.3686, 0.6151, 0.6037], ["B", 0.5929, 0.8801, 0.875], ["O", 0.6575, 0.8252, 0.4559], ["B", 0.8802, 0.952, 0.6593], ["O", 0.9755, 0.695, 0.779], ["O", 0.517, 0.2061, 0.8642], ["O", 0.045, 0.8733, 0.7429], ["O", 0.8812, 0.6719, 0.6876], ["B", 0.1568, 0.0848, 0.4547], ["O", 0.9131, 0.8335, 0.6393], ["B", 0.9604, 0.8107, 0.766]]}, "structure_after_r2scan": {"lattice_angstrom": [[10.88, 0.0, 0.0], [0.0, 10.88, 0.0], [0.0, 0.0, 32.995]], "sites_fractional": [["Si", 0.9756, 0.9933, 0.4104], ["Si", 0.2654, 0.2658, 0.4075], ["Si", 0.0348, 0.5157, 0.4145], ["Si", 0.2246, 0.7435, 0.4103], ["Si", 0.5376, 0.0447, 0.4033], ["Si", 0.6956, 0.2002, 0.4077], ["Si", 0.464, 0.4764, 0.4175], ["Si", 0.7445, 0.8221, 0.4307], ["Si", 0.1262, 0.3786, 0.368], ["Si", 0.3743, 0.1267, 0.3673], ["Si", 0.1159, 0.8805, 0.3703], ["Si", 0.3753, 0.6308, 0.3746], ["Si", 0.6165, 0.3768, 0.3758], ["Si", 0.8677, 0.1317, 0.3705], ["Si", 0.6316, 0.8738, 0.3711], ["Si", 0.8904, 0.6088, 0.3706], ["Si", 0.998, 0.2516, 0.3296], ["Si", 0.2474, 0.9983, 0.3292], ["Si", 0.9973, 0.7489, 0.3297], ["Si", 0.2547, 0.5059, 0.3296], ["Si", 0.5016, 0.2553, 0.3289], ["Si", 0.7526, 0.9993, 0.3289], ["Si", 0.5018, 0.7489, 0.3313], ["Si", 0.7467, 0.4967, 0.3325], ["Si", 0.125, 0.125, 0.2885], ["Si", 0.375, 0.375, 0.2885], ["Si", 0.125, 0.625, 0.2885], ["Si", 0.375, 0.875, 0.2885], ["Si", 0.625, 0.125, 0.2885], ["Si", 0.875, 0.375, 0.2885], ["Si", 0.625, 0.625, 0.2885], ["Si", 0.875, 0.875, 0.2885], ["Si", 0.0, 0.0, 0.2473], ["Si", 0.25, 0.25, 0.2473], ["Si", 0.0, 0.5, 0.2473], ["Si", 0.25, 0.75, 0.2473], ["Si", 0.5, 0.0, 0.2473], ["Si", 0.75, 0.25, 0.2473], ["Si", 0.5, 0.5, 0.2473], ["Si", 0.75, 0.75, 0.2473], ["Si", 0.125, 0.375, 0.2061], ["Si", 0.375, 0.125, 0.2061], ["Si", 0.125, 0.875, 0.2061], ["Si", 0.375, 0.625, 0.2061], ["Si", 0.625, 0.375, 0.2061], ["Si", 0.875, 0.125, 0.2061], ["Si", 0.625, 0.875, 0.2061], ["Si", 0.875, 0.625, 0.2061], ["Si", 0.0, 0.25, 0.1649], ["Si", 0.25, 0.0, 0.1649], ["Si", 0.0, 0.75, 0.1649], ["Si", 0.25, 0.5, 0.1649], ["Si", 0.5, 0.25, 0.1649], ["Si", 0.75, 0.0, 0.1649], ["Si", 0.5, 0.75, 0.1649], ["Si", 0.75, 0.5, 0.1649], ["Si", 0.125, 0.125, 0.1236], ["Si", 0.375, 0.375, 0.1236], ["Si", 0.125, 0.625, 0.1236], ["Si", 0.375, 0.875, 0.1236], ["Si", 0.625, 0.125, 0.1236], ["Si", 0.875, 0.375, 0.1236], ["Si", 0.625, 0.625, 0.1236], ["Si", 0.875, 0.875, 0.1236], ["Si", 0.9954, 0.0018, 0.0839], ["Si", 0.2544, 0.246, 0.0825], ["Si", 0.0002, 0.4989, 0.0814], ["Si", 0.2515, 0.7488, 0.0822], ["Si", 0.5033, 0.997, 0.0809], ["Si", 0.7482, 0.2511, 0.0825], ["Si", 0.4961, 0.5034, 0.0826], ["Si", 0.7563, 0.746, 0.0832], ["Si", 0.1249, 0.3677, 0.0422], ["Si", 0.3804, 0.1237, 0.0385], ["Si", 0.1227, 0.8777, 0.0444], ["Si", 0.3734, 0.6273, 0.0383], ["Si", 0.6222, 0.3787, 0.0427], ["Si", 0.8731, 0.1251, 0.042], ["Si", 0.6356, 0.8689, 0.042], ["Si", 0.8734, 0.6219, 0.0391], ["Si", 0.0107, 0.2341, 0.0014], ["Si", 0.2214, 0.0229, 0.0039], ["Si", 0.0122, 0.7451, 0.002], ["Si", 0.266, 0.4729, 0.0018], ["Si", 0.4777, 0.2798, 0.001], ["Si", 0.7462, 0.0055, 0.9999], ["Si", 0.5303, 0.7298, 0.0016], ["Si", 0.725, 0.5159, 0.9992], ["B", 0.3214, 0.3289, 0.7521], ["B", 0.605, 0.985, 0.4761], ["O", 0.647, 0.0623, 0.5054], ["O", 0.7575, 0.1865, 0.6107], ["B", 0.1584, 0.4794, 0.605], ["O", 0.6298, 0.082, 0.9819], ["B", 0.9277, 0.8894, 0.603], ["N", 0.9894, 0.8562, 0.5662], ["N", 0.308, 0.4599, 0.7599], ["O", 0.069, 0.6662, 0.6546], ["O", 0.0483, 0.3505, 0.7772], ["B", 0.3305, 0.4071, 0.8564], ["B", 0.2311, 0.4751, 0.505], ["B", 0.9865, 0.0785, 0.8129], ["O", 0.8978, 0.6054, 0.6148], ["O", 0.3856, 0.0538, 0.8869], ["O", 0.2009, 0.1979, 0.4452], ["N", 0.5293, 0.4756, 0.6782], ["B", 0.1877, 0.6626, 0.4703], ["O", 0.7627, 0.2303, 0.9547], ["O", 0.9469, 0.3297, 0.9717], ["O", 0.4942, 0.8103, 0.962], ["N", 0.8679, 0.3421, 0.902], ["N", 0.3038, 0.0363, 0.8184], ["B", 0.7722, 0.0328, 0.7192], ["N", 0.3872, 0.9329, 0.6059], ["N", 0.8706, 0.9617, 0.6987], ["N", 0.2334, 0.5799, 0.6119], ["B", 0.3484, 0.7387, 0.8253], ["O", 0.7881, 0.213, 0.8486], ["N", 0.1268, 0.0446, 0.5672], ["B", 0.677, 0.6381, 0.7411], ["O", 0.302, 0.6118, 0.6986], ["B", 0.1206, 0.0322, 0.9487], ["N", 0.9059, 0.7121, 0.5077], ["N", 0.8508, 0.3864, 0.5945], ["B", 0.2507, 0.7156, 0.8936], ["B", 0.9464, 0.7733, 0.5382], ["B", 0.8004, 0.5534, 0.6893], ["O", 0.0113, 0.3265, 0.8466], ["B", 0.6453, 0.7044, 0.8414], ["O", 0.7726, 0.4547, 0.9585], ["O", 0.1624, 0.8654, 0.5221], ["B", 0.9735, 0.3267, 0.5949], ["B", 0.4449, 0.7893, 0.9244], ["O", 0.2607, 0.7621, 0.8562], ["B", 0.2003, 0.4104, 0.9149], ["N", 0.6168, 0.3452, 0.5945], ["O", 0.7209, 0.2101, 0.4565], ["B", 0.7691, 0.3077, 0.8748], ["O", 0.3908, 0.2871, 0.7201], ["B", 0.1728, 0.6843, 0.6336], ["O", 0.9471, 0.3185, 0.5103], ["O", 0.4032, 0.8348, 0.8065], ["O", 0.2387, 0.4462, 0.8328], ["O", 0.2015, 0.5987, 0.5048], ["O", 0.7806, 0.6851, 0.4457], ["B", 0.7952, 0.1915, 0.8083], ["O", 0.5423, 0.2587, 0.9568], ["N", 0.6142, 0.3153, 0.7215], ["B", 0.8365, 0.3431, 0.9465], ["B", 0.8522, 0.4925, 0.622], ["B", 0.6143, 0.4394, 0.7076], ["B", 0.02, 0.4031, 0.8139], ["O", 0.7533, 0.2384, 0.5257], ["O", 0.3668, 0.3716, 0.9892], ["N", 0.5591, 0.4805, 0.5335], ["O", 0.1454, 0.3888, 0.4976], ["O", 0.9907, 0.5227, 0.8173], ["B", 0.4872, 0.4797, 0.6427], ["B", 0.9276, 0.922, 0.9461], ["O", 0.2457, 0.0037, 0.4726], ["B", 0.7129, 0.8541, 0.758], ["O", 0.9693, 0.8151, 0.96], ["N", 0.2429, 0.7819, 0.4611], ["B", 0.119, 0.2481, 0.7797], ["O", 0.4973, 0.5165, 0.4637], ["O", 0.8284, 0.8643, 0.7742], ["B", 0.0245, 0.3858, 0.4872], ["B", 0.5404, 0.2457, 0.602], ["B", 0.7046, 0.1691, 0.496], ["N", 0.3806, 0.6129, 0.8161], ["O", 0.2221, 0.5, 0.9504], ["O", 0.7773, 0.451, 0.5083], ["O", 0.0441, 0.0494, 0.45], ["O", 0.8235, 0.9738, 0.9575], ["B", 0.6495, 0.1934, 0.9619], ["B", 0.5501, 0.0242, 0.7391], ["O", 0.3622, 0.3675, 0.4241], ["O", 0.1716, 0.6182, 0.7906], ["B", 0.2291, 0.1222, 0.7954], ["N", 0.46, 0.4227, 0.8471], ["N", 0.9769, 0.1943, 0.5972], ["B", 0.2704, 0.5325, 0.7997], ["O", 0.3491, 0.4418, 0.5126], ["O", 0.0192, 0.9933, 0.9215], ["O", 0.6237, 0.6214, 0.9868], ["O", 0.5246, 0.1151, 0.7114], ["B", 0.2193, 0.8866, 0.4867], ["N", 0.2504, 0.2369, 0.7739], ["N", 0.8751, 0.999, 0.6191], ["O", 0.8038, 0.4642, 0.6597], ["O", 0.4928, 0.8342, 0.8908], ["B", 0.5468, 0.3339, 0.8626], ["N", 0.4504, 0.4951, 0.6022], ["B", 0.7115, 0.2437, 0.7405], ["B", 0.3384, 0.8173, 0.611], ["B", 0.3924, 0.9567, 0.7974], ["O", 0.1103, 0.6454, 0.9824], ["B", 0.2889, 0.0456, 0.8615], ["B", 0.9852, 0.3557, 0.8859], ["O", 0.4604, 0.0043, 0.7674], ["O", 0.8695, 0.9023, 0.4271], ["O", 0.2192, 0.9573, 0.9568], ["O", 0.6917, 0.6429, 0.5093], ["O", 0.9807, 0.0053, 0.8486], ["N", 0.7095, 0.5321, 0.7209], ["B", 0.0941, 0.1248, 0.5969], ["B", 0.0012, 0.9563, 0.7157], ["O", 0.4052, 0.7137, 0.598], ["O", 0.6014, 0.5949, 0.8359], ["O", 0.5089, 0.0194, 0.4516], ["N", 0.1069, 0.1199, 0.9806], ["B", 0.0996, 0.9329, 0.5519], ["O", 0.2252, 0.7975, 0.6291], ["B", 0.7973, 0.6784, 0.4889], ["N", 0.0937, 0.0233, 0.6966], ["O", 0.1424, 0.6638, 0.9089], ["B", 0.5055, 0.239, 0.7165], ["O", 0.5968, 0.0157, 0.8702], ["O", 0.2997, 0.3681, 0.8962], ["O", 0.6594, 0.3678, 0.8769], ["B", 0.8695, 0.1287, 0.6083], ["B", 0.678, 0.5227, 0.5177], ["N", 0.4619, 0.1608, 0.6069], ["B", 0.8248, 0.3384, 0.5159], ["B", 0.3092, 0.5394, 0.7267], ["B", 0.0588, 0.0175, 0.8786], ["N", 0.682, 0.8121, 0.8535], ["N", 0.6506, 0.7406, 0.7579], ["B", 0.0507, 0.6207, 0.7991], ["N", 0.0816, 0.3967, 0.5959], ["O", 0.9792, 0.4378, 0.4521], ["O", 0.1747, 0.0587, 0.8814], ["N", 0.0953, 0.1272, 0.7969], ["N", 0.6698, 0.969, 0.739], ["O", 0.7768, 0.1584, 0.7189], ["B", 0.4649, 0.4826, 0.5036], ["O", 0.1688, 0.1377, 0.6329], ["N", 0.1411, 0.6186, 0.4308], ["B", 0.9412, 0.6758, 0.6499], ["O", 0.0813, 0.398, 0.9106], ["O", 0.8783, 0.1082, 0.7947], ["O", 0.3408, 0.717, 0.923], ["B", 0.1529, 0.611, 0.9458], ["O", 0.724, 0.2569, 0.7818], ["B", 0.5424, 0.4456, 0.5757], ["B", 0.4815, 0.5464, 0.8316], ["B", 0.5005, 0.0945, 0.874], ["B", 0.7456, 0.3078, 0.5998], ["B", 0.42, 0.0448, 0.6067], ["B", 0.1334, 0.0812, 0.6656], ["B", 0.3606, 0.5989, 0.6016], ["B", 0.5951, 0.8878, 0.8718], ["O", 0.6659, 0.8784, 0.4684], ["B", 0.8742, 0.9344, 0.6575], ["O", 0.9761, 0.7194, 0.7935], ["O", 0.5084, 0.2146, 0.8645], ["O", 0.0274, 0.8815, 0.7481], ["O", 0.8729, 0.6539, 0.6867], ["B", 0.1645, 0.0834, 0.4571], ["O", 0.9099, 0.8147, 0.6383], ["B", 0.9434, 0.818, 0.7711]]}, "definitions": "The barrier for holes is the channel's valence edge less the insulator's, and that for electrons is the insulator's conduction edge less the channel's. By our own rule, the glass's valence edge passes over one filled level for every 20 anions, which in oxides usually puts it 0.2 to 0.7 eV under the highest, and with nitrogen can put it further. Its conduction edge passes over up to as many empty levels that are spread over fewer than ten atoms.", "run_times": ["r²SCAN and HSE06 on the channel's crystal in our DFT code (8 atoms): 26 s on 16 vCPUs (Intel Xeon).", "melt, quench and vibrations of the glass with PET-MAD, 6 runs (136 atoms): 3,403 to 3,578 s each on 4 vCPUs (AMD EPYC).", "r²SCAN relaxation of the glass in our DFT code, 6 runs (136 atoms): 225 to 454 s each on 16 vCPUs (AMD EPYC).", "levels of the glass in our DFT code, once with HSE06 and twice with dielectric-dependent PBE0, 6 runs (136 atoms): 219 to 426 s each on 16 vCPUs (AMD EPYC, Intel Xeon).", "melt and quench of the insulator on the channel with PET-MAD, 10 runs (261 atoms): 1,593 to 4,394 s each on 16 vCPUs (AMD EPYC).", "r²SCAN relaxation of the stack in our DFT code, 10 runs (261 atoms): 129 to 452 s each on 16 vCPUs (AMD EPYC, Intel Xeon)."]}